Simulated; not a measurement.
{"formula": "Fe3V(PO4)6", "space_group": "R3", "property": "magnetic ground state among collinear orders", "method": {"name": "r²SCAN+U (U = 2.5 eV on Fe and 1 eV on V)", "program": "dft", "known_error": "On oxides and halides with a U in our tests, it told rightly whether a magnet has a net moment or is an antiferromagnet in 158 of 184, missed measured ordered moments by 0.3 μB on average, and gave an order to 10 of 11 that really have none. Its competing phases and elements may have used one too. Put on one zero, their energies agreed within 0.13 meV per atom in nine of ten, but about one magnetic run in fifty ended in another state."}, "notes": ["The moments are spins alone, and a site's is that within a sphere whose radius is about 0.4 of its atom's shortest bond.", "A label such as Fe1 counts that element's sites, in the structure's order."], "caution": "Some of these results are doubtful; see the notes after them.", "values": {"magnetic_order": "ferrimagnetic", "kind_of_order_is_decided_in_this_method": true, "net_moment_μB_per_formula_unit": 9.0, "magnetisation_T": 0.24, "site_moments_μB": {"Fe1": 4.06, "Fe2": 4.07, "Fe3": -3.84, "O1": 0.26, "O3": 0.13, "O4": 0.16, "O5": 0.26, "O6": 0.05, "O7": 0.04, "O8": 0.24}, "spin_polarisation_at_fermi_level_percent": -95, "whole_band_gap_of_the_insulating_spin_eV": 2.07, "list_of_orders": [{"order": "the ground state's order (spins opposed in none of the Fe1–Fe2 pairs at 4.82 Å, all of the Fe2–Fe3 pairs at 4.96 Å and none of the Fe1–Fe2 pairs at 5.43 Å)", "energy_meV_per_magnetic_atom": -71}, {"order": "spins opposed in all of the Fe1–Fe2 pairs at 4.82 Å, all of the Fe2–Fe3 pairs at 4.96 Å and all of the Fe1–Fe2 pairs at 5.43 Å", "energy_meV_per_magnetic_atom": -35}, {"order": "spins opposed in none of the Fe1–Fe2 pairs at 4.82 Å, none of the Fe2–Fe3 pairs at 4.96 Å and all of the Fe1–Fe2 pairs at 5.43 Å", "energy_meV_per_magnetic_atom": -25}, {"order": "parallel spins", "energy_meV_per_magnetic_atom": 0}]}, "structure": {"cell": {"a": 8.401, "c": 21.751}, "sites": [["Fe", "3a", 0, 0, 0], ["Fe", "3a", 0, 0, 0.2216], ["Fe", "3a", 0, 0, 0.5075], ["V", "3a", 0, 0, 0.7232], ["P", "9b", 0.0469, 0.6688, 0.7794], ["P", "9b", 0.0568, 0.3849, 0.2794], ["O", "9b", 0.0035, 0.8125, 0.0541], ["O", "9b", -0.0139, 0.814, 0.771], ["O", "9b", 0.0711, 0.2152, 0.5589], ["O", "9b", 0.0974, 0.23, 0.2697], ["O", "9b", 0.1274, 0.4831, 0.6166], ["O", "9b", 0.1875, 0.7357, 0.1225], ["O", "9b", 0.1516, 0.488, 0.339], ["O", "9b", 0.1828, 0.7331, 0.8326]], "relaxed_in": "r²SCAN+U (U = 2.5 eV on Fe and 1 eV on V)", "starting_structure": "a calculated one from the Alexandria database"}, "ground_state": {"method": "r²SCAN+U", "program": "dft", "energy_above_hull_meV_per_atom": 130}, "notes_on_the_results": {"notes": ["By their coarse meshes of k-points, the list's energies can be several meV off.", "The polarisation is averaged over about 0.1 eV, and is negative since it favours the minority spin.", "Spins are parallel out to 4.82 Å, and opposed in all of the Fe2–Fe3 pairs at 4.96 Å and in none of the Fe1–Fe2 pairs at 5.43 Å.", "This is the lowest state found from 25 collinear starts. The list's distances and energies, per Fe, are from rougher runs with fewer k-points, on one structure close to the final one. With the two compared states relaxed and with the full k-points, this state lies 51 meV per Fe below parallel spins. The list leaves out further states, from +8.4 up.", "The Fe ions lie on a symmetry axis and, by a rough count from the net moment, may have their d level partly filled. Uniform strains that split it led to no clearly lower state, but no run started from a Jahn–Teller distortion that alternates from ion to ion. So r²SCAN+U could have missed a gap that needs such a distortion, or an order of the orbitals or charges.", "The electrons with a U may settle in several states, and this is the lowest that a search found in this cell.", "The ground state's Fermi level lies about 0.5 eV below a gap of about 1.4 eV, with 4 holes between them for every 34 atoms. It is a half-metal, with its gap in the majority spin.", "The crystal comes out as a metal with its U, which suits insulators: a U favours moments, and an order of charges or orbitals that would open a gap can be missed."]}}